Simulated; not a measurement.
{"formula": "Ga2AlN3", "space_group": "Imm2", "property": "Bader charges", "method": {"name": "r²SCAN, with Bader's analysis of the density", "program": "our DFT code", "known_error": "In our tests on over 100 crystals, our DFT code's and VASP's mean charges of an element differed by 0.01 e in the median, and by about 0.3 e at most, in perchlorates, where our DFT code's match a calculation with all the electrons."}, "notes": ["Sites are numbered by element in the order of the structure's list, and are given only where an element's atoms differ by 0.05 e or more.", "A Bader charge is not an oxidation state: in a salt it's usually smaller, and in an alloy it also counts how the atoms share the space.", "Our own script averages the atoms' charges, and gives any maximum of the density on a bond between two like atoms of a non-metal or metalloid to those atoms.", "The remaining notes are on the crystal's structure and ground state.", "The gap in r²SCAN is typically 20 to 30% too narrow, by our tests."], "values": {"mean_charges_e": {"Ga": 1.63, "Al": 2.48, "N": -1.92}, "charges_of_unlike_sites_e": {"N1": -2.05, "N2": -1.85}, "mean_basin_volumes_Å3": {"Ga": 9.2, "Al": 3.8, "N": 14.7}}, "structure": {"cell": {"a": 3.151, "b": 9.452, "c": 4.451}, "sites": [["Ga", "4d", 0, 0.3341, 0], ["Al", "2a", 0, 0, 0.0011], ["N", "2b", 0, 0.5, 0.7377], ["N", "4d", 0, 0.1627, 0.7565]], "relaxed_in": "r²SCAN", "starting_structure": "a calculated one from the Alexandria database"}, "ground_state": {"method": "r²SCAN", "program": "our DFT code", "energy_above_hull_meV_per_atom": 13, "magnetic_order": "none"}, "run_times": {"this_property": ["Our DFT code, r²SCAN single point with Bader charges (6 atoms, 540 k-points): 10 s on 4 vCPUs (AMD EPYC)."]}}